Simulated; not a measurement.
{"formula": "CaAl2O(BO3)2", "space_group": "R-3c", "property": "point defect", "of": {"defect": "Li on Ca's site"}, "method": {"name": "r²SCAN supercell at one k-point, searched from several starting structures in PBEsol, corrected for its size, and set against HSE06's band edges", "program": "VASP 6.6.1, with our DFT code for the band edges and the permittivity, and pydefect 0.10.1 for the correction", "known_error": "Twenty-four acceptors' levels were 0.26 eV from measured ones on average, and mostly too deep; formation energies were 0.5 eV off for Schottky and Frenkel pairs, nearly all in halides, and a like calculation of neutral oxygen vacancies was 0.8 eV off."}, "notes": ["Charges from +1 to −1 were calculated, in a supercell of 96 atoms whose images lie 9.6 Å apart. There, at one mean-value k-point, away from Γ, VASP relaxed eight defect structures with PBEsol, and then, with r²SCAN, the best at each charge that the defect held. A relaxation stops, often at its first step in the second functional, once it is predicted to gain under 4 meV more in the first or 8 meV in the second, and that gain is counted. One that runs out of steps may have up to 50 meV left. The size correction (after Kumagai and Oba) uses a static permittivity of 4.1 to 6.3 by axis.", "Only the nearest neighbours are listed, so longer bonds may be left out.", "The remaining notes are on the crystal's structure and ground state.", "The gap in r²SCAN is typically 20 to 30% too narrow, by our tests."], "caution": "Some of these results are doubtful; see the notes after them.", "values": {"stable_charges": null, "transition_levels": null, "formation_energy_with_fermi_level_at_valence_band_top_eV": null, "formation_energy_with_fermi_level_in_mid_gap_eV": null}, "structure": {"cell": {"a": 4.821, "c": 46.675}, "sites": [["Ca", "6b", 0, 0, 0], ["Al", "12c", 0, 0, 0.2141], ["B", "12c", 0, 0, 0.1343], ["O", "6a", 0, 0, 0.25], ["O", "36f", 0.0316, 0.4032, 0.0314]], "relaxed_in": "r²SCAN", "starting_structure": "a calculated one from the Materials Project"}, "ground_state": {"method": "r²SCAN", "program": "our DFT code", "energy_above_hull_meV_per_atom": 20, "magnetic_order": "none"}, "notes_on_the_results": {"notes": ["The band edges are HSE06's, by our DFT code, 6.6 eV apart. Aligned by the mean electrostatic potential, HSE06's valence-band top lies 0.81 eV below r²SCAN's, and its conduction-band bottom 0.31 eV above r²SCAN's, whose gap is 5.47 eV with the supercell's settings. Unless it is said below, a deep level stays put while those edges move, so its depth changes by that edge's shift.", "The defect's levels aren't settled, since at a charge of +1 a run didn't finish or didn't settle.", "The study goes on without counting those runs of the defect, so none of the numbers below is settled. That leaves no calculated state at a charge of +1, though one there may be stable. It may lie far lower, so any formation energy below may be far too high, and any charge beyond those that were calculated is a guess. As the Fermi level rises through the gap, the defect's charge goes from 0 to −1. (0/−1) lies 1.93 eV above the valence-band top and 4.65 eV below the conduction-band bottom: its hole traps itself on a single O (one with 1 Al, 1 B and 1 Li neighbours). That comes from the closed shell's own orbital, counted from the band edge, which avoids the self-interaction that spreads such a carrier. This level moves with that edge, so HSE06's shift is no part of its depth.", "At a charge of −1, it has 6 O at 2.30 to 2.40 Å, where Ca had 6 O at 2.38 Å. At a charge of 0 the defect has the trapped hole. 72% of its orbital is on one O, with 18% on another O nearby. The first O's bond to B, of 1.36 Å, lengthens by 0.03 Å, its bond to Al, of 1.76 Å, lengthens by 0.10 Å, and its bond to Li, of 2.34 Å, lengthens by 0.93 Å. The O moves 0.25 Å out of the plane of those three.", "Formation energy, not settled: 0.84 eV with the Fermi level in mid-gap (2.20 eV at the valence-band top and −2.45 eV at the conduction-band bottom), under the conditions of growth that favour the defect most, with chemical potentials, counted from the elements at 0 K, of −3.38 eV for Li and −6.11 eV for Ca, in equilibrium with O₂ gas at 1000 K and 1 bar, solid Al₂O₃ from the Materials Project, solid CaB₂O₄ from the Materials Project, solid LiAl₅O₈ from the Materials Project and solid CaAlB₃O₇ from the Materials Project. Where the energy is below zero, the defect would form until it had moved the Fermi level. These energies put the crystal 20 meV per atom above its competing phases of other formulas, which is within the functional's error, so it is taken as level with them, which narrows the chemical potentials' range or fixes them.", "At a charge of 0 the defect can capture an electron from the conduction-band bottom, which frees 4.65 eV. Its luminescence isn't settled, since its levels aren't, so these numbers are only for information. The atoms then move, by 3.4 amu^½ Å in mass-weighted distance, and give 1.51 eV to phonons, so the emission peaks at 3.15 eV. Of that relaxation, 0.34 eV is the correction for the cell's size, mostly for the ions' polarisation beyond it. The motion and its forces are only those within the cell. By the forces that set off that motion, the phonons' mean energy is 95 meV, and so the Huang–Rhys factor is 16. That makes the band 0.89 eV wide at half its height in the cold, and 0.91 eV at 300 K. The two states' parabolas cross 1.6 eV up, which is the classical barrier to capture without light. Any error in HSE06's gap passes into these energies.", "At a charge of +1 at least one starting structure didn't settle, or rearranged the whole cell, and is left out."]}, "run_times": {"this_property": ["Our DFT code, r²SCAN single point (24 atoms, 49 k-points): 8 s on 4 vCPUs (Intel Xeon 6975P-C).", "Our DFT code, HSE06 single point (24 atoms, 16 k-points): 17 s on 16 vCPUs (AMD EPYC).", "Our DFT code, r²SCAN single point with band energies (24 atoms, 100 k-points, bands at 4 k-points): 10 s on 4 vCPUs (AMD EPYC).", "Our DFT code, r²SCAN DFPT Γ-point phonons, permittivity and Born charges with their ground state (24 atoms, 49 k-points, further k-points of its own for the field's response): 34 s on 16 vCPUs (AMD EPYC).", "pydefect, finite-size charge corrections, 11 runs: 2 to 4 s each on 4 vCPUs, summing to 28 s.", "Its runs, timed or not, include those on the perfect crystal, and any on an element, but not those behind its hull of competing phases."]}}